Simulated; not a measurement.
{"material": "amorphous Ge₃₅Sb₅Te₆₀", "family": "selector and phase-change alloys", "design": {"base": "Te", "second": "Sb", "second_percent": 5, "third": "Ge", "third_percent": 35, "fourth": null, "fourth_percent": 0}, "nominal_atomic_percent": {"Ge": 35.0, "Sb": 5.0, "Te": 60.0}, "method": "One cell of this glass, which learned potentials quenched from the melt and DFT then relaxed. One cell's values scatter about the glass's. The melts were cooled under a load, which was chosen to bring six trial glasses near their measured densities. So fast a quench leaves more disorder than a real glass has, and the composition may really crystallise or unmix. The cells were relaxed in r²SCAN+rVV10 at one k-point, without spin, first by VASP and then more tightly by our DFT code, which moved this cell's atoms by up to 0.58 Å. The density, the neighbours, the spectrum and HSE06's levels are our DFT code's, of the cells as it left them. The moduli, the formation energy and any dielectric constant are VASP's, of the cells as VASP had left them. A cell counts as relaxed if no force is over 0.15 eV/Å. A learned potential proposes how the ions follow a strain or a field, and directions in which it slides are pinned. That can leave one cell's modulus a fifth too high. The moduli are Voigt's averages, an upper bound. Neighbours are counted within 0.4 Å of the sum of their covalent radii but not across four-membered rings, and their means are over the atoms. The mean bond length averages each kind of bond's median. The formation energy is from the elements' crystals and molecules, whose runs had their own cutoff and k-meshes, with no correction. The electrons' responses are plain r²SCAN's. The spectrum is our DFT code's, of independent electrons on a 2×2×2 mesh, with the empty bands raised by HSE06's shift. Tauc's line is fitted where α is 100,000 to 400,000 per cm. The index is at 1550 nm, from that spectrum alone. The index leaves out the defects' absorption, below the Tauc gap or under 0.25 eV in r²SCAN. A nearly gapless cell's index can be a fifth from the others'. In plain r²SCAN this cell's gap is 0.27 eV at Γ, but 0.01 eV on the spectrum's mesh, so a gap at Γ overstates its band gap.", "check_against_measurements": {"summary": "Against measurements on chalcogenide films and glasses, this method's mean error, and its root-mean-square error in a change, were: density 3% low and 4% (32 cases, and 1 with no value); Young's modulus 14% low and 20% (32 cases); index 7% high and 11% (18 cases); dielectric constant κ 4% high and 24% (8 cases, and 2 with no value); Tauc gap 22% low and 29% (27 cases). Over amorphous materials of all sorts, they were 1% high and 2% for 50 bond lengths, and 1% high and 13% for 53 coordination numbers. Between like materials the Tauc gap did no better than predicting no change. There were too few cases to judge dielectric constant κ. No formation energy or thermal conductivity was compared. The check didn't have our DFT code's relaxation, spectra and levels, so the errors with those are untested.", "properties": {"density": {"bar": "met", "least_change_taken_as_resolved": "10%"}, "Young's modulus": {"bar": "missed, with an error in a change of 20%, against a bar of 13% and 44% for predicting no change", "least_change_taken_as_resolved": "22%"}, "refractive index": {"bar": "missed, with an error in a change of 11%, against a bar of 3.5% and 22% for predicting no change", "least_change_taken_as_resolved": "13%"}, "mean bond length": {"bar": "missed, with an error in a change of 2.7% among films, against a bar of 2% and 22% for predicting no change", "least_change_taken_as_resolved": "4%"}, "mean coordination number": {"bar": "missed, with an error in a change of 13% (15% among films), against a bar of 10% and 69% for predicting no change", "least_change_taken_as_resolved": "17%"}}, "failed": {"Tauc gap, between like materials": "an error in a change of 29%, against a bar of 9% and 24% for predicting no change"}}, "atoms_in_the_cell": {"Ge": 35, "Sb": 6, "Te": 60}, "density_g_per_cm3": 5.721, "mean_coordination": 2.891, "mean_bond_length_angstrom": 2.771, "formation_energy_ev_per_atom": 0.042, "refractive_index": 5.077, "hse06_gap_between_levels_at_gamma_ev": 0.388, "failures": ["It gave no response to a field. As VASP had left it, its gap in r²SCAN is under 0.25 eV, which is too narrow for a finite field.", "It gave no elastic constants. The learned potential, which proposes the ions' moves, kept sliding into other minima."], "structure_from_the_learned_potential": {"cubic_cell_side_angstrom": 14.629, "positions_angstrom": {"Ge": [[1.511, 2.961, 9.55], [11.489, 11.451, 10.242], [5.023, 2.952, 1.899], [3.857, 4.871, 14.445], [1.529, 12.716, 2.238], [5.105, 2.638, 5.656], [1.106, 8.954, 0.619], [6.553, 6.327, 7.381], [5.004, 14.041, 0.217], [4.987, 5.994, 4.29], [12.687, 8.129, 10.661], [10.653, 2.51, 5.515], [0.375, 5.482, 14.033], [6.254, 1.653, 11.795], [4.798, 9.261, 2.341], [9.042, 3.378, 9.286], [12.23, 1.5, 7.28], [3.022, 11.962, 9.093], [8.199, 7.479, 10.249], [1.746, 11.927, 12.595], [10.269, 0.396, 12.878], [12.537, 12.017, 14.25], [11.064, 0.452, 2.069], [9.212, 14.458, 9.336], [14.139, 4.751, 11.797], [8.611, 11.033, 3.599], [1.061, 14.446, 6.907], [8.881, 7.556, 1.684], [2.117, 1.691, 13.43], [11.431, 4.833, 2.034], [1.725, 9.226, 4.23], [13.48, 10.038, 7.131], [5.688, 13.893, 3.961], [12.02, 8.43, 3.569], [5.061, 8.879, 14.402]], "Sb": [[4.872, 0.693, 8.903], [11.972, 7.92, 14.046], [13.596, 1.358, 1.721], [5.724, 9.875, 6.357], [13.092, 5.436, 8.028], [12.738, 12.554, 4.843]], "Te": [[10.416, 9.441, 11.565], [7.335, 10.36, 14.313], [9.779, 2.658, 1.378], [6.811, 5.124, 9.662], [14.105, 6.08, 5.29], [5.785, 8.287, 11.073], [12.328, 13.374, 11.855], [3.349, 0.336, 1.999], [2.855, 7.366, 2.77], [6.953, 1.614, 3.575], [3.674, 10.995, 4.114], [0.261, 14.473, 4.131], [4.104, 0.041, 6.052], [14.577, 2.734, 7.302], [3.828, 3.454, 12.189], [14.178, 9.949, 13.232], [9.946, 13.435, 0.423], [7.219, 4.59, 5.563], [11.746, 5.352, 11.032], [11.807, 8.087, 8.079], [10.417, 4.75, 7.139], [13.065, 13.631, 7.527], [6.245, 6.222, 14.161], [6.464, 10.963, 11.375], [8.012, 13.914, 11.556], [6.814, 5.185, 2.06], [6.32, 12.203, 1.652], [14.012, 10.756, 9.703], [0.889, 8.27, 6.567], [3.952, 13.784, 12.496], [2.48, 10.025, 10.687], [14.386, 2.151, 11.882], [2.966, 10.965, 0.162], [5.624, 12.007, 8.798], [11.253, 1.514, 9.76], [9.809, 5.996, 14.306], [12.822, 3.436, 4.074], [1.303, 3.52, 0.806], [10.838, 9.642, 1.351], [8.429, 3.254, 11.999], [13.748, 6.673, 1.376], [7.384, 12.334, 5.628], [10.624, 10.129, 5.208], [8.09, 8.457, 7.615], [2.146, 14.38, 9.782], [14.423, 10.334, 2.882], [12.022, 2.597, 14.138], [7.828, 1.38, 7.766], [2.392, 7.025, 13.4], [6.732, 1.323, 14.454], [3.333, 3.784, 4.079], [1.813, 11.719, 6.808], [0.011, 13.764, 0.098], [1.183, 5.649, 9.983], [10.376, 14.14, 4.382], [4.155, 7.136, 6.906], [6.907, 8.674, 3.944], [9.747, 12.126, 8.329], [3.982, 3.303, 8.198], [10.109, 6.384, 3.817]]}}, "structure_relaxed_by_dft": {"cubic_cell_side_angstrom": 14.693, "positions_angstrom": {"Ge": [[1.479, 2.965, 9.757], [11.397, 11.429, 10.381], [5.155, 2.733, 1.993], [3.672, 5.146, 14.606], [1.563, 12.847, 2.223], [5.493, 2.588, 5.79], [1.172, 9.014, 0.487], [6.592, 6.454, 7.343], [5.193, 14.119, 0.088], [5.141, 5.901, 4.177], [12.633, 7.93, 10.532], [10.911, 2.587, 5.634], [0.271, 5.314, 14.168], [6.339, 1.624, 11.965], [4.953, 9.337, 2.388], [8.229, 3.55, 9.407], [12.362, 1.414, 7.417], [2.954, 11.818, 9.078], [7.97, 7.353, 10.454], [1.641, 11.823, 12.442], [10.233, 0.287, 13.159], [12.659, 11.96, 14.58], [11.122, 0.843, 2.074], [9.285, 14.57, 9.497], [13.857, 4.775, 11.917], [8.67, 11.033, 3.528], [1.093, 14.331, 6.895], [8.868, 7.383, 1.705], [2.255, 1.668, 13.735], [11.808, 4.849, 2.488], [1.769, 9.279, 4.08], [13.43, 10.013, 7.017], [5.768, 13.858, 3.968], [12.098, 8.72, 3.463], [5.102, 8.985, 14.534]], "Sb": [[4.55, 0.456, 8.84], [11.943, 7.916, 14.04], [13.776, 1.481, 1.597], [5.821, 10.008, 6.319], [13.454, 5.292, 7.901], [12.804, 13.025, 4.463]], "Te": [[10.357, 9.238, 11.438], [7.455, 10.274, 14.267], [9.937, 3.143, 1.495], [6.193, 5.251, 9.638], [0.117, 6.081, 5.477], [5.576, 8.375, 11.242], [12.218, 13.247, 12.15], [3.492, 0.39, 1.849], [3.035, 7.38, 2.679], [7.063, 1.587, 3.677], [3.728, 11.071, 4.079], [0.468, 0.027, 4.061], [4.04, 0.062, 5.944], [0.122, 2.435, 7.415], [3.862, 3.516, 12.497], [14.245, 10.095, 13.247], [9.912, 13.626, 0.807], [7.478, 4.811, 5.561], [11.49, 5.274, 10.614], [11.996, 7.845, 7.876], [9.914, 4.991, 8.094], [13.099, 13.531, 7.25], [6.128, 6.359, 14.258], [6.473, 11.011, 11.412], [8.066, 13.946, 11.74], [6.992, 5.095, 1.89], [6.479, 12.19, 1.518], [13.849, 10.763, 9.638], [1.048, 8.503, 6.587], [4.013, 13.938, 12.509], [2.393, 9.881, 10.66], [14.477, 2.172, 12.054], [3.028, 11.005, 14.646], [5.553, 11.993, 8.826], [11.42, 1.402, 9.869], [9.827, 6.096, 14.193], [13.151, 3.358, 4.214], [1.451, 3.565, 1.073], [10.762, 9.678, 1.291], [8.581, 3.26, 11.928], [13.725, 6.688, 1.433], [7.532, 12.46, 5.573], [10.775, 10.433, 5.127], [8.074, 8.549, 7.9], [1.86, 14.18, 9.734], [14.499, 10.559, 2.858], [12.348, 2.663, 13.973], [7.628, 1.352, 7.981], [2.172, 7.067, 13.348], [6.945, 1.384, 14.585], [3.576, 3.693, 4.238], [1.857, 11.615, 6.738], [0.042, 13.831, 0.098], [0.878, 5.689, 9.857], [10.463, 0.115, 4.522], [4.272, 7.267, 6.587], [7.105, 8.719, 3.965], [9.745, 12.236, 8.432], [3.708, 3.111, 8.285], [10.319, 6.496, 3.892]]}}, "structure_as_vasp_had_left_it": {"cubic_cell_side_angstrom": 14.692, "positions_angstrom": {"Ge": [[1.464, 2.943, 9.728], [11.434, 11.441, 10.365], [5.117, 2.688, 1.953], [3.769, 5.127, 14.58], [1.476, 12.772, 2.269], [5.455, 2.595, 5.713], [1.156, 9.045, 0.521], [6.661, 6.404, 7.175], [5.171, 14.124, 0.07], [5.132, 5.883, 4.046], [12.767, 8.108, 10.642], [10.75, 2.514, 5.571], [0.373, 5.513, 14.159], [6.346, 1.679, 11.853], [4.858, 9.404, 2.456], [8.693, 3.455, 9.268], [12.263, 1.515, 7.43], [2.973, 11.88, 9.082], [8.1, 7.285, 10.311], [1.673, 11.831, 12.463], [10.218, 0.34, 13.102], [12.544, 11.95, 14.433], [11.11, 0.655, 2.146], [9.263, 14.525, 9.462], [14.138, 4.79, 11.927], [8.663, 11.067, 3.536], [1.079, 14.477, 6.999], [8.822, 7.345, 1.786], [2.242, 1.699, 13.667], [11.696, 4.86, 2.266], [1.689, 9.332, 4.157], [13.442, 9.997, 7.044], [5.712, 13.831, 3.957], [12.024, 8.66, 3.522], [5.067, 9.027, 14.633]], "Sb": [[4.625, 0.537, 8.821], [11.96, 7.94, 14.126], [13.7, 1.414, 1.698], [5.784, 10.015, 6.355], [13.257, 5.32, 8.178], [12.879, 12.694, 4.935]], "Te": [[10.397, 9.289, 11.503], [7.419, 10.281, 14.268], [9.857, 2.919, 1.576], [6.513, 5.112, 9.428], [14.508, 6.022, 5.507], [5.69, 8.265, 11.108], [12.229, 13.338, 12.041], [3.429, 0.391, 1.814], [2.939, 7.467, 2.728], [7.04, 1.54, 3.637], [3.651, 11.156, 4.166], [0.336, 14.561, 4.15], [4.006, 0.115, 5.939], [14.69, 2.607, 7.405], [3.873, 3.54, 12.423], [14.249, 10.079, 13.214], [9.933, 13.55, 0.693], [7.452, 4.795, 5.291], [11.765, 5.358, 11.027], [11.918, 7.93, 8.014], [10.187, 4.853, 7.635], [13.147, 13.719, 7.622], [6.178, 6.449, 14.145], [6.474, 10.918, 11.412], [8.029, 13.95, 11.692], [6.985, 5.091, 1.783], [6.433, 12.248, 1.561], [13.912, 10.8, 9.639], [0.952, 8.384, 6.587], [4.04, 13.884, 12.472], [2.453, 9.905, 10.642], [14.431, 2.172, 12.094], [3.046, 11.058, 14.684], [5.569, 12.03, 8.817], [11.239, 1.572, 9.883], [9.957, 5.973, 14.417], [13.0, 3.389, 4.181], [1.385, 3.606, 0.927], [10.721, 9.677, 1.342], [8.539, 3.405, 11.889], [13.857, 6.828, 1.437], [7.471, 12.45, 5.589], [10.641, 10.286, 5.216], [8.102, 8.526, 7.787], [1.958, 14.273, 9.806], [14.423, 10.538, 2.794], [12.28, 2.596, 14.08], [7.71, 1.341, 7.902], [2.317, 7.155, 13.379], [6.934, 1.384, 14.499], [3.533, 3.682, 4.152], [1.771, 11.734, 6.777], [14.62, 13.768, 0.149], [1.072, 5.689, 9.976], [10.572, 14.485, 4.567], [4.298, 7.185, 6.502], [7.045, 8.767, 3.946], [9.814, 12.22, 8.386], [3.691, 3.16, 8.249], [10.302, 6.447, 3.921]]}}, "run_times": ["melt and quench on a learned NEP in LAMMPS, and an anneal on PET-MAD-S 1.6, 6 runs (99 to 101 atoms): 731 to 1,443 s each on 4 vCPUs (AMD EPYC, Intel Xeon).", "r²SCAN+rVV10 relaxation in our DFT code, 5 runs (99 to 101 atoms): 85 to 196 s each on 8 vCPUs (AMD EPYC).", "r²SCAN optical spectrum and HSE06 levels in our DFT code, 5 runs (99 to 101 atoms): 130 to 208 s each on 16 vCPUs (AMD EPYC, Intel Xeon)."]}